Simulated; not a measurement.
{"formula": "YZrGa4", "space_group": "Immm", "property": "plasma frequency and Fermi velocity", "method": {"name": "r²SCAN", "program": "The DFT code and BoltzTraP2 26.3.1", "known_error": "In our tests on 28 metals, its plasma frequencies missed the measured ones by 13% in the median and were mostly too high, most of all in the magnets Fe and FeSn, at 1.7 and 2.6 times the measured."}, "notes": ["BoltzTraP2 interpolated the bands from 317 irreducible k-points. The sums over the Fermi surface are at 300 K, without spin–orbit coupling. The plasma frequency is Drude's, unscreened. All electrons are taken to have one mean free path λ, which isn't calculated. Correlations that make electrons heavier are left out."], "values": {"plasma_frequency_eV": 3.81, "rms_fermi_velocity_1e5_m_per_s": 5.9, "resistivity_times_mean_free_path_1e-16_ohm_m2": 21.2, "lowest_plasma_frequency_eV": 3.51, "highest_plasma_frequency_eV": 4.2, "resistivity_times_mean_free_path_along_best_axis_1e-16_ohm_m2": 19.8, "resistivity_times_mean_free_path_along_worst_axis_1e-16_ohm_m2": 22.1}, "structure": {"cell": {"a": 4.118, "b": 7.166, "c": 7.764}, "sites": [["Y", "2a", 0, 0, 0], ["Zr", "2c", 0.5, 0.5, 0], ["Ga", "8l", 0, 0.334, 0.2475]], "relaxed_in": "r²SCAN", "starting_structure": "a calculated one from the Alexandria database"}, "ground_state": {"method": "r²SCAN", "program": "dft", "energy_above_hull_meV_per_atom": 62, "magnetic_order": "none"}, "notes_on_the_results": {"notes": ["The plasma frequency is 4.20 eV along b, 3.70 along a and 3.51 along c, with a root mean square of 3.81. On their own k-mesh, these sums have 0.30 states per eV and atom at the Fermi level.", "The resistivity times λ is 19.8 × 10⁻¹⁶ Ω m² along b, 21.7 along a and 22.1 along c, with a harmonic mean of 21.2."]}, "run_times": {"this_property": ["r²SCAN single point with band energies (6 atoms, 500 k-points, bands at 120 k-points): 14 s on 4 vCPUs (AMD EPYC).", "r²SCAN single point with band energies, 2 runs (6 atoms, 500 k-points): 7 s (bands at 317 k-points) and 8 s (bands at 320 k-points) on 16 vCPUs (AMD EPYC).", "BoltzTraP2, band interpolation and Boltzmann transport, 2 runs (6 atoms, 4 bands): 6 s (120 irreducible k-points) and 6 s (317 irreducible k-points) on 4 vCPUs (Intel Xeon).", "Together these used 5.7 vCPU-minutes."]}}